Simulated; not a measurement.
{"series": "Reduction of Ge(IV) with 2 × L, at a net charge of 0, to Ge(II), with no proton", "what_changes": "the ligand L", "about": "These values are gathered from the members' own records, and the series may have further members that aren't given here. A pair of members is compared in the methods that have both. The methods disagree on it if two put it in opposite orders, each by more than any stated margin, and it's otherwise too close to tell if one is within that margin. Signs are counted likewise. A percentage is null where the mean size is within the margin. Agreement between methods doesn't show that they're right.", "quantities": [{"quantity": "standard potential against the hydrogen electrode, in V, with no outer waters", "methods_and_checks": ["Single points in def2-TZVPD and SMD water, with any CCSD(T) in a local approximation (DLPNO) and near its basis limit, on B3LYP-D4's structures and vibrations of the lowest forms that a learned potential proposed, at 25 °C. Each species' form was chosen by ωB97M-V, allowing for outer waters, and so needn't be its lowest without them, or in another method. Against 76 potentials that were measured, or follow from measured constants, ωB97M-V's values with no outer waters were 0.47 V off on average (83% of their mean size), with a mean error of +0.43. The other methods' average misses were: PBE0-D3(BJ) 0.36, r²SCAN-D4 0.27, LC-ωPBE-D3(BJ) 0.44, CCSD(T) 0.29 (on 12). Between like-charged cases that differ only in the ion or the ligand, the 104 changes were off by 29% of their measured mean size, and 99% of the 83 of 0.2 V or more had the right sign. Within one oxidation state, the 46 changes were off by 18% of their measured mean size, and 100% of the 35 of 0.2 V or more had the right sign. The check of ωB97M-V, whose marks were 0.3 V, 50% and 85%, was missed."], "members": [{"member": "chloride", "note": "[GeCl₂(OH)₂(H₂O)] + 2 e⁻ ⇌ [GeCl₂(OH)₂]²⁻ + H₂O.", "ωB97M-V": -0.3, "PBE0-D3(BJ)": -0.47, "r²SCAN-D4": -0.51, "LC-ωPBE-D3(BJ)": -0.6, "CCSD(T)": -0.39}, {"member": "fluoride", "note": "[GeF₂(OH)₂(H₂O)₂] + 2 e⁻ ⇌ [GeOF₂]²⁻ + 3 H₂O.", "ωB97M-V": -0.73, "PBE0-D3(BJ)": -0.85, "r²SCAN-D4": -0.95, "LC-ωPBE-D3(BJ)": -0.93, "CCSD(T)": -0.72}], "agreement": {"margin": 0.05, "all methods": {"on_each_member's_sign": {"agree": 2, "disagree": 0}, "on_each_pair's_order": {"agree": 1, "disagree": 0}}, "PBE0-D3(BJ) against ωB97M-V": {"on_each_member's_sign": {"agree": 2, "disagree": 0}, "on_each_pair's_order": {"agree": 1, "disagree": 0}, "mean_difference": -0.145, "mean_absolute_difference_as_percent_of_the_mean_size": 28.2, "mean_absolute_difference_in_changes_between_members_as_percent_of_their_mean_size": 11.6}, "r²SCAN-D4 against ωB97M-V": {"on_each_member's_sign": {"agree": 2, "disagree": 0}, "on_each_pair's_order": {"agree": 1, "disagree": 0}, "mean_difference": -0.215, "mean_absolute_difference_as_percent_of_the_mean_size": 41.7, "mean_absolute_difference_in_changes_between_members_as_percent_of_their_mean_size": 2.3}, "LC-ωPBE-D3(BJ) against ωB97M-V": {"on_each_member's_sign": {"agree": 2, "disagree": 0}, "on_each_pair's_order": {"agree": 1, "disagree": 0}, "mean_difference": -0.25, "mean_absolute_difference_as_percent_of_the_mean_size": 48.5, "mean_absolute_difference_in_changes_between_members_as_percent_of_their_mean_size": 23.3}, "CCSD(T) against ωB97M-V": {"on_each_member's_sign": {"agree": 2, "disagree": 0}, "on_each_pair's_order": {"agree": 1, "disagree": 0}, "mean_difference": -0.04, "mean_absolute_difference_as_percent_of_the_mean_size": 9.7, "mean_absolute_difference_in_changes_between_members_as_percent_of_their_mean_size": 23.3}}}]}